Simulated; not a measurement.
{"formula": "RhPd8", "space_group": "I4/mmm", "property": "magnetic ground state among collinear orders", "method": {"name": "r²SCAN", "program": "dft", "known_error": "On metals with no moment on V to Ni or in an f shell in our tests, it told rightly whether a magnet has a net moment or is an antiferromagnet in 4 of 7, gave moments to 7 of 18 that have no magnetic order, and made weak magnets' moments several times too large. Its competing phases and elements may have used any of our builds. Put on one zero, their energies agreed within 0.13 meV per atom in nine of ten, but about one magnetic run in fifty ended in another state."}, "notes": ["The moments are spins alone, and a site's is that within a sphere whose radius is about 0.4 of its atom's shortest bond.", "A label such as Pd1 counts that element's sites, in the structure's order.", "r²SCAN can give a metal moments that are too large, or that the real one lacks, and can choose the wrong order."], "caution": "Some of these results are doubtful; see the notes after them.", "structure": {"cell": {"a": 8.295, "c": 3.898}, "sites": [["Rh", "2a", 0, 0, 0], ["Pd", "8h", 0.3352, 0.3352, 0], ["Pd", "8i", 0.3316, 0, 0]], "relaxed_in": "r²SCAN", "starting_structure": "a calculated one from the Alexandria database"}, "values": {"magnetic_order": "ferromagnetic", "kind_of_order_is_decided_in_this_method": true, "net_moment_μB_per_formula_unit": 4.72, "magnetisation_T": 0.41, "site_moments_μB": {"Rh": 1.42, "Pd1": 0.44, "Pd2": 0.44}, "spin_polarisation_at_fermi_level_percent": -76, "list_of_orders": [{"order": "parallel spins", "energy_meV_per_magnetic_atom": 0}, {"order": "spins opposed in none of the Rh–Rh pairs at 3.90 Å and 1/4 at 6.18 Å", "energy_meV_per_magnetic_atom": 83}, {"order": "spins opposed in none of the Rh–Rh pairs at 3.90 Å and half at 6.18 Å", "energy_meV_per_magnetic_atom": 159}, {"order": "spins opposed in none of the Rh–Rh pairs at 3.90 Å and all at 6.18 Å", "energy_meV_per_magnetic_atom": 174}, {"order": "spins opposed in all of the Rh–Rh pairs at 3.90 Å and half at 6.18 Å (1.1 μB on Rh)", "energy_meV_per_magnetic_atom": 211}]}, "ground_state": {"method": "r²SCAN", "program": "dft", "energy_above_hull_meV_per_atom": 24}, "notes_on_the_results": {"notes": ["By their coarse meshes of k-points, the list's energies can be several meV off.", "The polarisation is averaged over about 0.1 eV, and is negative since it favours the minority spin.", "This is the lowest state found from seven collinear starts. The list's distances and energies, per Rh, are from rougher runs with fewer k-points, on the structure relaxed from parallel spins. With the two compared states relaxed and with the full k-points, the best other state of short period (spins opposed in none of the pairs at 3.90 Å and half at 6.18 Å) lies 149 meV per Rh higher. An order that turns over less often, as with two layers up and two down, or unevenly, as with one spin in four, lies closer to parallel spins, at +83 meV per Rh in the rougher runs, but isn't counted as the best other state. The list leaves out the state without moments, which lies at +264.", "The ground state leaves out spin–orbit coupling, which is strong on Rh, and can change or remove the moments, and with them the order and any gap."]}}